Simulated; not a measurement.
{"series": "On fluorides and fluorinated surfaces, a metal atom takes 3 SCH₃ in exchange for the surface's halide", "what_changes": "the surface", "about": "These values are gathered from the members' own records, and the series may have further members that aren't given here. A pair of members is compared in the methods that have both. The methods disagree on it if two put it in opposite orders, each by more than any stated margin, and it's otherwise too close to tell if one is within that margin. Signs are counted likewise. A percentage is null where the mean size is within the margin. Agreement between methods doesn't show that they're right.", "quantities": [{"quantity": "the energy to take up the last ligand from its acid, in eV", "methods_and_checks": ["A model of a step in thermal atomic layer etching. Materials and reagents are varied systematically, so this pair needn't be a known or workable etch. Each value is the energy of its equation's right side less the left, so a large positive one is a very unfavourable step. What isn't in square brackets is a gas. Each gas is the one written molecule, though some would condense or form dimers, as those of Al and Ga do strongly. Plane-wave PAW DFT, with no zero-point terms. Learned potentials proposed the structures, r²SCAN+rVV10 converged them, and any other method is a single point on those. RPBE has no dispersion term, so can put a state that dispersion binds, as it does a large adsorbed molecule, far too high. This sort missed our check against the temperatures at which chlorosilanes and TiCl₄ begin to etch fluoride powders, which tests only an order. Over 17 cases, the energy of an atom's whole removal from one flat face in r²SCAN+rVV10 put 28 of 38 like pairs (74%) in the measured order, where the mark was 75% and chance gives 50%. Those cases rest on seven slabs, and no other ligand or sort of surface was tested. With two or more ligands on the atom, one search alone can miss a far lower form. "], "members": [{"member": "GaF₃(01-12) at its fivefold site", "note": "[Ga with 2 SCH₃] + CH₃SH → [Ga with 3 SCH₃] + HF. With 3 SCH₃, the Ga atom has moved 4.2 Å from its site, and is already partly removed. By a learned potential, the surface with 3 SCH₃ on its Ga atom and 3 F fewer is metastable by about 1.6 eV.", "r²SCAN+rVV10": 0.84, "HSE06-D3(BJ)": 0.52, "rev-vdW-DF2": 0.4, "RPBE": 0.34, "ωB97M-V": 0.79}, {"member": "HfF₄(100)", "note": "[Hf with 2 SCH₃] + CH₃SH → [Hf with 3 SCH₃] + HF. By a learned potential, the surface with 3 SCH₃ on its Hf atom and 3 F fewer is metastable by about 0.3 eV.", "r²SCAN+rVV10": 0.96, "HSE06-D3(BJ)": 0.78, "rev-vdW-DF2": 0.94, "RPBE": 1.33, "ωB97M-V": 0.94}, {"member": "InF₃(01-12)", "note": "[In with 2 SCH₃] + CH₃SH → [In with 3 SCH₃] + HF. With 3 SCH₃, a ligand is mainly bonded to a neighbouring In atom. By a learned potential, the surface with 3 SCH₃ on its In atom and 3 F fewer is metastable by about 0.6 eV.", "r²SCAN+rVV10": 0.44, "HSE06-D3(BJ)": 0.23, "rev-vdW-DF2": 0.31, "RPBE": 0.74, "ωB97M-V": 0.44}, {"member": "LaF₃(0001)", "note": "[La with 2 SCH₃] + CH₃SH → [La with 3 SCH₃] + HF.", "r²SCAN+rVV10": 0.78, "HSE06-D3(BJ)": 0.54, "rev-vdW-DF2": 0.79, "RPBE": 1.25, "ωB97M-V": 0.73}, {"member": "ScF₃(100) at its fivefold site", "note": "[Sc with 2 SCH₃] + CH₃SH → [Sc with 3 SCH₃] + HF. By a learned potential, the surface with 3 SCH₃ on its Sc atom and 3 F fewer is metastable by about 0.3 eV. Its own record lists a doubt.", "r²SCAN+rVV10": 1.15, "HSE06-D3(BJ)": 1.08, "rev-vdW-DF2": 1.22, "RPBE": 1.81, "ωB97M-V": 1.17}, {"member": "SnF₄(001)", "note": "[Sn with 2 SCH₃] + CH₃SH → [Sn with 3 SCH₃] + HF. By a learned potential, the surface with 3 SCH₃ on its Sn atom and 3 F fewer is metastable by about 1.2 eV.", "r²SCAN+rVV10": 0.3, "HSE06-D3(BJ)": 0.07, "rev-vdW-DF2": -0.06, "RPBE": 0.12, "ωB97M-V": 0.32}, {"member": "fluorinated monoclinic HfO₂(-111), with 18.3 F per nm²", "note": "[Hf with 2 SCH₃] + CH₃SH → [Hf with 3 SCH₃] + HF. It starts from a rebuilt surface, 1.19 eV below the prepared one in r²SCAN+rVV10, in which the Hf atom has already come out onto the surface, 6.3 Å from its site, and has 6 F as neighbours. An O and an F have also traded sites 8 Å from that atom, which gives 0.2 eV of that gain. With 2 SCH₃, 1 of the surface's own O has changed site. That state's energy includes this, on which the methods can differ much. With 2 SCH₃, the Hf atom has moved 6.5 Å from its place in the rebuilt surface. With 3 SCH₃, 1 of the surface's own O has changed site. That state's energy includes this, on which the methods can differ much. With 3 SCH₃, the Hf atom has moved 6.3 Å from its place in the rebuilt surface. The whole face can rebuild to a lower form. Its own record lists a doubt.", "r²SCAN+rVV10": 0.75, "HSE06-D3(BJ)": 0.59, "rev-vdW-DF2": 0.81, "ωB97M-V": 0.69}, {"member": "fluorinated monoclinic ZrO₂(-111), with 18.0 F per nm²", "note": "[Zr with 2 SCH₃] + CH₃SH → [Zr with 3 SCH₃] + HF. It starts from a rebuilt surface, 0.85 eV below the prepared one in r²SCAN+rVV10, in which the Zr atom has already come out onto the surface, 6.4 Å from its site, and has 6 F as neighbours. An O and an F have also traded sites 8 Å from that atom, which gives 0.2 eV of that gain. With 2 SCH₃, 1 of the surface's own O has changed site. That state's energy includes this, on which the methods can differ much. With 2 SCH₃, the Zr atom has moved 6.6 Å from its place in the rebuilt surface. With 3 SCH₃, 1 of the surface's own O has changed site. That state's energy includes this, on which the methods can differ much. With 3 SCH₃, the Zr atom has moved 6.5 Å from its place in the rebuilt surface. By a learned potential, the surface with 3 SCH₃ on its Zr atom and 3 F fewer is metastable by about 0.2 eV. The whole face can rebuild to a lower form. Its own record lists a doubt.", "r²SCAN+rVV10": 0.8, "HSE06-D3(BJ)": 0.65, "rev-vdW-DF2": 0.78, "RPBE": 1.09, "ωB97M-V": 0.85}, {"member": "fluorinated rutile SnO₂(110), with 9.3 F per nm²", "note": "[Sn with 2 SCH₃] + CH₃SH → [Sn with 3 SCH₃] + HF. With 2 SCH₃, 2 of the surface's own O have changed site. That state's energy includes this, on which the methods can differ much. With 3 SCH₃, 2 of the surface's own O have changed site. That state's energy includes this, on which the methods can differ much. By a learned potential, the surface with 2 SCH₃ on its Sn atom and 2 F fewer is metastable by about 2.5 eV. Its own record lists a doubt.", "r²SCAN+rVV10": -0.03, "HSE06-D3(BJ)": -0.2, "rev-vdW-DF2": -0.24, "RPBE": 0.2}, {"member": "fluorinated α-Al₂O₃(0001), with 10.2 F per nm²", "note": "[Al with 2 SCH₃] + CH₃SH → [Al with 3 SCH₃] + HF. It starts from a rebuilt surface, 0.97 eV below the prepared one in r²SCAN+rVV10, in which the Al atom has moved 5.5 Å and has 3 F and 3 O as neighbours. With 3 SCH₃, 1 of the surface's own F has gone to a new site, and that state's energy includes this, on which the methods can differ much. Its own record lists a doubt.", "r²SCAN+rVV10": 0.83, "HSE06-D3(BJ)": 0.5, "rev-vdW-DF2": 0.68, "RPBE": 0.77, "ωB97M-V": 0.79}, {"member": "fluorinated α-Al₂O₃(0001), with 15.3 F per nm²", "note": "[Al with 2 SCH₃] + CH₃SH → [Al with 3 SCH₃] + HF. With 3 SCH₃, the Al atom has moved 2.8 Å from its site, and is already partly removed. By a learned potential, the surface with 2 SCH₃ on its Al atom and 2 F fewer is metastable by about 0.2 eV. Its own record lists a doubt.", "r²SCAN+rVV10": 2.03, "HSE06-D3(BJ)": 1.87, "rev-vdW-DF2": 1.64, "RPBE": 0.79, "ωB97M-V": 2.05}, {"member": "fluorinated β-Ga₂O₃(010), with 11.6 F per nm²", "note": "[Ga with 2 SCH₃] + CH₃SH → [Ga with 3 SCH₃] + HF. With 2 SCH₃, a ligand is mainly bonded to a neighbouring Ga atom. With 3 SCH₃, a ligand is mainly bonded to a neighbouring Ga atom. By a learned potential, the surface with 3 SCH₃ on its Ga atom and 3 F fewer is metastable by about 0.5 eV. The whole face can rebuild to a lower form.", "r²SCAN+rVV10": 0.2, "HSE06-D3(BJ)": -0.12, "rev-vdW-DF2": 0.17, "RPBE": 0.87, "ωB97M-V": 0.17}, {"member": "α-AlF₃(01-12) at its fivefold site", "note": "[Al with 2 SCH₃] + CH₃SH → [Al with 3 SCH₃] + HF. With 3 SCH₃, 1 of the surface's own F has gone to a new site, and that state's energy includes this, on which the methods can differ much. By a learned potential, the surface with 3 SCH₃ on its Al atom and 3 F fewer is metastable by about 1.8 eV.", "r²SCAN+rVV10": 2.1, "HSE06-D3(BJ)": 1.85, "rev-vdW-DF2": 1.87, "RPBE": 1.96, "ωB97M-V": 2.05}, {"member": "α-AlF₃(01-12) at its sixfold site", "note": "[Al with 2 SCH₃] + CH₃SH → [Al with 3 SCH₃] + HF. By a learned potential, the surface with 3 SCH₃ on its Al atom and 3 F fewer is metastable by about 1.1 eV.", "r²SCAN+rVV10": 1.97, "HSE06-D3(BJ)": 1.68, "rev-vdW-DF2": 1.74, "RPBE": 1.81, "ωB97M-V": 1.93}, {"member": "α-AlF₃(01-12) with one added AlF₃ unit", "note": "[Al with 2 SCH₃] + CH₃SH → [Al with 3 SCH₃] + HF.", "r²SCAN+rVV10": 0.89, "HSE06-D3(BJ)": 0.71, "rev-vdW-DF2": 0.82, "RPBE": 0.95, "ωB97M-V": 0.85}]}, {"quantity": "the energy for the atom to leave with its ligands, in eV", "methods_and_checks": ["A model of a step in thermal atomic layer etching. Materials and reagents are varied systematically, so this pair needn't be a known or workable etch. Each value is the energy of its equation's right side less the left, so a large positive one is a very unfavourable step. What isn't in square brackets is a gas. Each gas is the one written molecule, though some would condense or form dimers, as those of Al and Ga do strongly. Plane-wave PAW DFT, with no zero-point terms. Learned potentials proposed the structures, r²SCAN+rVV10 converged them, and any other method is a single point on those. RPBE has no dispersion term, so can put a state that dispersion binds, as it does a large adsorbed molecule, far too high. This sort missed our check against the temperatures at which chlorosilanes and TiCl₄ begin to etch fluoride powders, which tests only an order. Over 17 cases, the energy of an atom's whole removal from one flat face in r²SCAN+rVV10 put 28 of 38 like pairs (74%) in the measured order, where the mark was 75% and chance gives 50%. Those cases rest on seven slabs, and no other ligand or sort of surface was tested. With two or more ligands on the atom, one search alone can miss a far lower form. "], "members": [{"member": "GaF₃(01-12) at its fivefold site", "note": "[Ga with 3 SCH₃] → [vacancy] + Ga(SCH₃)₃. With 3 SCH₃, the Ga atom has moved 4.2 Å from its site, and is already partly removed. By a learned potential, the surface with 3 SCH₃ on its Ga atom and 3 F fewer is metastable by about 1.6 eV. In r²SCAN+rVV10 the vacancy can heal by 1.1 eV.", "r²SCAN+rVV10": 3.75, "HSE06-D3(BJ)": 3.53, "rev-vdW-DF2": 3.29, "RPBE": 1.08, "ωB97M-V": 3.61}, {"member": "HfF₄(100)", "note": "[Hf with 3 SCH₃] → [vacancy] + HfF(SCH₃)₃. By a learned potential, the surface with 3 SCH₃ on its Hf atom and 3 F fewer is metastable by about 0.3 eV.", "r²SCAN+rVV10": 4.11, "HSE06-D3(BJ)": 3.92, "rev-vdW-DF2": 3.14, "RPBE": 0.31, "ωB97M-V": 4.23}, {"member": "InF₃(01-12)", "note": "[In with 3 SCH₃] → [vacancy] + In(SCH₃)₃. With 3 SCH₃, a ligand is mainly bonded to a neighbouring In atom. By a learned potential, the surface with 3 SCH₃ on its In atom and 3 F fewer is metastable by about 0.6 eV.", "r²SCAN+rVV10": 3.63, "HSE06-D3(BJ)": 3.44, "rev-vdW-DF2": 2.98, "RPBE": 0.64, "ωB97M-V": 3.43}, {"member": "LaF₃(0001)", "note": "[La with 3 SCH₃] → [vacancy] + La(SCH₃)₃.", "r²SCAN+rVV10": 6.86, "HSE06-D3(BJ)": 6.93, "rev-vdW-DF2": 5.98, "RPBE": 2.75, "ωB97M-V": 7.27}, {"member": "ScF₃(100) at its fivefold site", "note": "[Sc with 3 SCH₃] → [vacancy] + Sc(SCH₃)₃. By a learned potential, the surface with 3 SCH₃ on its Sc atom and 3 F fewer is metastable by about 0.3 eV. In r²SCAN+rVV10 the vacancy can heal by 0.5 eV. Its own record lists a doubt.", "r²SCAN+rVV10": 5.56, "HSE06-D3(BJ)": 6.0, "rev-vdW-DF2": 5.05, "RPBE": 3.49, "ωB97M-V": 5.73}, {"member": "SnF₄(001)", "note": "[Sn with 3 SCH₃] → [vacancy] + SnF(SCH₃)₃. By a learned potential, the surface with 3 SCH₃ on its Sn atom and 3 F fewer is metastable by about 1.2 eV.", "r²SCAN+rVV10": 3.84, "HSE06-D3(BJ)": 3.55, "rev-vdW-DF2": 3.03, "RPBE": 0.45, "ωB97M-V": 3.54}, {"member": "fluorinated monoclinic HfO₂(-111), with 18.3 F per nm²", "note": "[Hf with 3 SCH₃] → [vacancy] + HfF(SCH₃)₃. It starts from a rebuilt surface, 1.19 eV below the prepared one in r²SCAN+rVV10, in which the Hf atom has already come out onto the surface, 6.3 Å from its site, and has 6 F as neighbours. An O and an F have also traded sites 8 Å from that atom, which gives 0.2 eV of that gain. With 3 SCH₃, 1 of the surface's own O has changed site. That state's energy includes this, on which the methods can differ much. With 3 SCH₃, the Hf atom has moved 6.3 Å from its place in the rebuilt surface. The whole face can rebuild to a lower form. Its own record lists a doubt.", "r²SCAN+rVV10": 3.68, "HSE06-D3(BJ)": 3.77, "rev-vdW-DF2": 2.86, "RPBE": -0.4, "ωB97M-V": 3.92}, {"member": "fluorinated monoclinic ZrO₂(-111), with 18.0 F per nm²", "note": "[Zr with 3 SCH₃] → [vacancy] + ZrF(SCH₃)₃. It starts from a rebuilt surface, 0.85 eV below the prepared one in r²SCAN+rVV10, in which the Zr atom has already come out onto the surface, 6.4 Å from its site, and has 6 F as neighbours. An O and an F have also traded sites 8 Å from that atom, which gives 0.2 eV of that gain. With 3 SCH₃, 1 of the surface's own O has changed site. That state's energy includes this, on which the methods can differ much. With 3 SCH₃, the Zr atom has moved 6.5 Å from its place in the rebuilt surface. By a learned potential, the surface with 3 SCH₃ on its Zr atom and 3 F fewer is metastable by about 0.2 eV. The whole face can rebuild to a lower form. Its own record lists a doubt.", "r²SCAN+rVV10": 3.5, "HSE06-D3(BJ)": 3.73, "rev-vdW-DF2": 2.89, "RPBE": 0.1, "ωB97M-V": 3.7}, {"member": "fluorinated rutile SnO₂(110), with 9.3 F per nm²", "note": "[Sn with 3 SCH₃] → [vacancy] + SnF(SCH₃)₃. With 3 SCH₃, 2 of the surface's own O have changed site. That state's energy includes this, on which the methods can differ much. By a learned potential, the surface with 3 SCH₃ on its Sn atom and 3 F fewer is metastable by about 2.0 eV. Its own record lists a doubt.", "r²SCAN+rVV10": 4.09, "HSE06-D3(BJ)": 4.15, "rev-vdW-DF2": 3.49, "RPBE": 0.97}, {"member": "fluorinated α-Al₂O₃(0001), with 10.2 F per nm²", "note": "[Al with 3 SCH₃] → [vacancy] + Al(SCH₃)₃. It starts from a rebuilt surface, 0.97 eV below the prepared one in r²SCAN+rVV10, in which the Al atom has moved 5.5 Å and has 3 F and 3 O as neighbours. With 3 SCH₃, 1 of the surface's own F has gone to a new site, and that state's energy includes this, on which the methods can differ much. Its own record lists a doubt.", "r²SCAN+rVV10": 5.23, "HSE06-D3(BJ)": 5.6, "rev-vdW-DF2": 4.83, "RPBE": 3.08, "ωB97M-V": 5.2}, {"member": "fluorinated α-Al₂O₃(0001), with 15.3 F per nm²", "note": "[Al with 3 SCH₃] → [vacancy] + Al(SCH₃)₃. With 3 SCH₃, the Al atom has moved 2.8 Å from its site, and is already partly removed. Its own record lists a doubt.", "r²SCAN+rVV10": 1.4, "HSE06-D3(BJ)": 1.66, "rev-vdW-DF2": 1.12, "RPBE": -0.47, "ωB97M-V": 1.43}, {"member": "fluorinated β-Ga₂O₃(010), with 11.6 F per nm²", "note": "[Ga with 3 SCH₃] → [vacancy] + Ga(SCH₃)₃. With 3 SCH₃, a ligand is mainly bonded to a neighbouring Ga atom. By a learned potential, the surface with 3 SCH₃ on its Ga atom and 3 F fewer is metastable by about 0.5 eV. In r²SCAN+rVV10 the vacancy can heal by 1.2 eV. The whole face can rebuild to a lower form.", "r²SCAN+rVV10": 5.31, "HSE06-D3(BJ)": 5.17, "rev-vdW-DF2": 4.46, "RPBE": 1.39, "ωB97M-V": 5.29}, {"member": "α-AlF₃(01-12) at its fivefold site", "note": "[Al with 3 SCH₃] → [vacancy] + Al(SCH₃)₃. With 3 SCH₃, 1 of the surface's own F has gone to a new site, and that state's energy includes this, on which the methods can differ much. By a learned potential, the surface with 3 SCH₃ on its Al atom and 3 F fewer is metastable by about 1.8 eV. In r²SCAN+rVV10 the vacancy can heal by 0.7 eV.", "r²SCAN+rVV10": 4.0, "HSE06-D3(BJ)": 3.77, "rev-vdW-DF2": 3.32, "RPBE": 0.86, "ωB97M-V": 3.9}, {"member": "α-AlF₃(01-12) at its sixfold site", "note": "[Al with 3 SCH₃] → [vacancy] + Al(SCH₃)₃. By a learned potential, the surface with 3 SCH₃ on its Al atom and 3 F fewer is metastable by about 1.1 eV. In r²SCAN+rVV10 the vacancy can heal by 0.8 eV.", "r²SCAN+rVV10": 4.55, "HSE06-D3(BJ)": 4.4, "rev-vdW-DF2": 3.85, "RPBE": 1.45, "ωB97M-V": 4.43}, {"member": "α-AlF₃(01-12) with one added AlF₃ unit", "note": "[Al with 3 SCH₃] → [vacancy] + Al(SCH₃)₃.", "r²SCAN+rVV10": 3.73, "HSE06-D3(BJ)": 3.67, "rev-vdW-DF2": 3.23, "RPBE": 1.47, "ωB97M-V": 3.65}], "agreement": {"margin": 0.03, "all methods but RPBE": {"on_each_member's_sign": {"agree": 15, "disagree": 0}, "on_each_pair's_order": {"agree": 86, "disagree": 15, "too_close_to_tell": 4}}, "all methods": {"on_each_member's_sign": {"agree": 13, "disagree": 2}, "on_each_pair's_order": {"agree": 75, "disagree": 27, "too_close_to_tell": 3}}, "HSE06-D3(BJ) against r²SCAN+rVV10": {"on_each_member's_sign": {"agree": 15, "disagree": 0}, "on_each_pair's_order": {"agree": 92, "disagree": 9, "too_close_to_tell": 4}, "mean_difference": 0.00333, "mean_absolute_difference_as_percent_of_the_mean_size": 4.7, "mean_absolute_difference_in_changes_between_members_as_percent_of_their_mean_size": 20.8}, "rev-vdW-DF2 against r²SCAN+rVV10": {"on_each_member's_sign": {"agree": 15, "disagree": 0}, "on_each_pair's_order": {"agree": 94, "disagree": 7, "too_close_to_tell": 4}, "mean_difference": -0.648, "mean_absolute_difference_as_percent_of_the_mean_size": 15.4, "mean_absolute_difference_in_changes_between_members_as_percent_of_their_mean_size": 17.7}, "ωB97M-V against r²SCAN+rVV10": {"on_each_member's_sign": {"agree": 14, "disagree": 0}, "on_each_pair's_order": {"agree": 80, "disagree": 9, "too_close_to_tell": 2}, "mean_difference": 0.0129, "mean_absolute_difference_as_percent_of_the_mean_size": 3.7, "mean_absolute_difference_in_changes_between_members_as_percent_of_their_mean_size": 16.5}, "RPBE against r²SCAN+rVV10": {"on_each_member's_sign": {"agree": 13, "disagree": 2}, "on_each_pair's_order": {"agree": 83, "disagree": 19, "too_close_to_tell": 3}, "mean_difference": -3.07, "mean_absolute_difference_as_percent_of_the_mean_size": 72.8, "mean_absolute_difference_in_changes_between_members_as_percent_of_their_mean_size": 66.7}}}, {"quantity": "the energy of the whole removal from this site, in eV", "methods_and_checks": ["A model of a step in thermal atomic layer etching. Materials and reagents are varied systematically, so this pair needn't be a known or workable etch. Each value is the energy of its equation's right side less the left, so a large positive one is a very unfavourable step. What isn't in square brackets is a gas. Each gas is the one written molecule, though some would condense or form dimers, as those of Al and Ga do strongly. Plane-wave PAW DFT, with no zero-point terms. Learned potentials proposed the structures, r²SCAN+rVV10 converged them, and any other method is a single point on those. RPBE has no dispersion term, so can put a state that dispersion binds, as it does a large adsorbed molecule, far too high. This sort missed our check against the temperatures at which chlorosilanes and TiCl₄ begin to etch fluoride powders, which tests only an order. Over 17 cases, the energy of an atom's whole removal from one flat face in r²SCAN+rVV10 put 28 of 38 like pairs (74%) in the measured order, where the mark was 75% and chance gives 50%. Those cases rest on seven slabs, and no other ligand or sort of surface was tested. With two or more ligands on the atom, one search alone can miss a far lower form. "], "members": [{"member": "GaF₃(01-12) at its fivefold site", "note": "[surface] + 3 CH₃SH → [vacancy] + Ga(SCH₃)₃ + 3 HF. In r²SCAN+rVV10 the vacancy can heal by 1.1 eV.", "r²SCAN+rVV10": 4.28, "HSE06-D3(BJ)": 3.53, "rev-vdW-DF2": 3.22, "RPBE": 1.99, "ωB97M-V": 4.11}, {"member": "HfF₄(100)", "note": "[surface] + 3 CH₃SH → [vacancy] + HfF(SCH₃)₃ + 3 HF.", "r²SCAN+rVV10": 6.36, "HSE06-D3(BJ)": 5.69, "rev-vdW-DF2": 5.4, "RPBE": 3.77, "ωB97M-V": 6.48}, {"member": "InF₃(01-12)", "note": "[surface] + 3 CH₃SH → [vacancy] + In(SCH₃)₃ + 3 HF.", "r²SCAN+rVV10": 3.85, "HSE06-D3(BJ)": 3.08, "rev-vdW-DF2": 2.81, "RPBE": 1.71, "ωB97M-V": 3.66}, {"member": "LaF₃(0001)", "note": "[surface] + 3 CH₃SH → [vacancy] + La(SCH₃)₃ + 3 HF.", "r²SCAN+rVV10": 8.99, "HSE06-D3(BJ)": 8.3, "rev-vdW-DF2": 8.14, "RPBE": 6.05, "ωB97M-V": 9.3}, {"member": "ScF₃(100) at its fivefold site", "note": "[surface] + 3 CH₃SH → [vacancy] + Sc(SCH₃)₃ + 3 HF. In r²SCAN+rVV10 the vacancy can heal by 0.5 eV. Its own record lists a doubt.", "r²SCAN+rVV10": 7.84, "HSE06-D3(BJ)": 8.12, "rev-vdW-DF2": 7.62, "RPBE": 7.62, "ωB97M-V": 8.04}, {"member": "SnF₄(001)", "note": "[surface] + 3 CH₃SH → [vacancy] + SnF(SCH₃)₃ + 3 HF.", "r²SCAN+rVV10": 3.99, "HSE06-D3(BJ)": 3.12, "rev-vdW-DF2": 2.58, "RPBE": 1.04, "ωB97M-V": 3.68}, {"member": "fluorinated monoclinic HfO₂(-111), with 18.3 F per nm²", "note": "[surface] + 3 CH₃SH → [vacancy] + HfF(SCH₃)₃ + 3 HF. It starts from a rebuilt surface, 1.19 eV below the prepared one in r²SCAN+rVV10, in which the Hf atom has already come out onto the surface, 6.3 Å from its site, and has 6 F as neighbours. An O and an F have also traded sites 8 Å from that atom, which gives 0.2 eV of that gain. The whole face can rebuild to a lower form. Its own record lists a doubt.", "r²SCAN+rVV10": 5.49, "HSE06-D3(BJ)": 5.05, "rev-vdW-DF2": 4.9, "RPBE": 4.0, "ωB97M-V": 5.66}, {"member": "fluorinated monoclinic ZrO₂(-111), with 18.0 F per nm²", "note": "[surface] + 3 CH₃SH → [vacancy] + ZrF(SCH₃)₃ + 3 HF. It starts from a rebuilt surface, 0.85 eV below the prepared one in r²SCAN+rVV10, in which the Zr atom has already come out onto the surface, 6.4 Å from its site, and has 6 F as neighbours. An O and an F have also traded sites 8 Å from that atom, which gives 0.2 eV of that gain. The whole face can rebuild to a lower form. Its own record lists a doubt.", "r²SCAN+rVV10": 5.33, "HSE06-D3(BJ)": 4.94, "rev-vdW-DF2": 4.79, "RPBE": 3.86, "ωB97M-V": 5.56}, {"member": "fluorinated rutile SnO₂(110), with 9.3 F per nm²", "note": "[surface] + 3 CH₃SH → [vacancy] + SnF(SCH₃)₃ + 3 HF. Its own record lists a doubt.", "r²SCAN+rVV10": 5.38, "HSE06-D3(BJ)": 4.81, "rev-vdW-DF2": 3.99, "RPBE": 2.24, "ωB97M-V": 5.37}, {"member": "fluorinated α-Al₂O₃(0001), with 10.2 F per nm²", "note": "[surface] + 3 CH₃SH → [vacancy] + Al(SCH₃)₃ + 3 HF. It starts from a rebuilt surface, 0.97 eV below the prepared one in r²SCAN+rVV10, in which the Al atom has moved 5.5 Å and has 3 F and 3 O as neighbours. Its own record lists a doubt.", "r²SCAN+rVV10": 6.72, "HSE06-D3(BJ)": 6.24, "rev-vdW-DF2": 6.1, "RPBE": 5.09, "ωB97M-V": 6.59}, {"member": "fluorinated α-Al₂O₃(0001), with 15.3 F per nm²", "note": "[surface] + 3 CH₃SH → [vacancy] + Al(SCH₃)₃ + 3 HF. Its own record lists a doubt.", "r²SCAN+rVV10": 7.12, "HSE06-D3(BJ)": 6.55, "rev-vdW-DF2": 6.21, "RPBE": 4.67, "ωB97M-V": 6.96}, {"member": "fluorinated β-Ga₂O₃(010), with 11.6 F per nm²", "note": "[surface] + 3 CH₃SH → [vacancy] + Ga(SCH₃)₃ + 3 HF. In r²SCAN+rVV10 the vacancy can heal by 1.2 eV. The whole face can rebuild to a lower form.", "r²SCAN+rVV10": 4.5, "HSE06-D3(BJ)": 3.65, "rev-vdW-DF2": 3.47, "RPBE": 1.91, "ωB97M-V": 4.47}, {"member": "α-AlF₃(01-12) at its fivefold site", "note": "[surface] + 3 CH₃SH → [vacancy] + Al(SCH₃)₃ + 3 HF. In r²SCAN+rVV10 the vacancy can heal by 0.7 eV.", "r²SCAN+rVV10": 7.96, "HSE06-D3(BJ)": 7.18, "rev-vdW-DF2": 6.97, "RPBE": 5.46, "ωB97M-V": 7.76}, {"member": "α-AlF₃(01-12) at its sixfold site", "note": "[surface] + 3 CH₃SH → [vacancy] + Al(SCH₃)₃ + 3 HF. In r²SCAN+rVV10 the vacancy can heal by 0.8 eV.", "r²SCAN+rVV10": 8.03, "HSE06-D3(BJ)": 7.25, "rev-vdW-DF2": 7.02, "RPBE": 5.54, "ωB97M-V": 7.82}, {"member": "α-AlF₃(01-12) with one added AlF₃ unit", "note": "[surface] + 3 CH₃SH → [vacancy] + Al(SCH₃)₃ + 3 HF.", "r²SCAN+rVV10": 5.78, "HSE06-D3(BJ)": 5.14, "rev-vdW-DF2": 5.06, "RPBE": 4.04, "ωB97M-V": 5.61}], "agreement": {"margin": 0.03, "all methods but RPBE": {"on_each_member's_sign": {"agree": 15, "disagree": 0}, "on_each_pair's_order": {"agree": 100, "disagree": 5}}, "all methods": {"on_each_member's_sign": {"agree": 15, "disagree": 0}, "on_each_pair's_order": {"agree": 94, "disagree": 11}}, "HSE06-D3(BJ) against r²SCAN+rVV10": {"on_each_member's_sign": {"agree": 15, "disagree": 0}, "on_each_pair's_order": {"agree": 102, "disagree": 3}, "mean_difference": -0.598, "mean_absolute_difference_as_percent_of_the_mean_size": 10.4, "mean_absolute_difference_in_changes_between_members_as_percent_of_their_mean_size": 14.6}, "rev-vdW-DF2 against r²SCAN+rVV10": {"on_each_member's_sign": {"agree": 15, "disagree": 0}, "on_each_pair's_order": {"agree": 101, "disagree": 4}, "mean_difference": -0.889, "mean_absolute_difference_as_percent_of_the_mean_size": 14.6, "mean_absolute_difference_in_changes_between_members_as_percent_of_their_mean_size": 18.6}, "ωB97M-V against r²SCAN+rVV10": {"on_each_member's_sign": {"agree": 15, "disagree": 0}, "on_each_pair's_order": {"agree": 100, "disagree": 4, "too_close_to_tell": 1}, "mean_difference": -0.0367, "mean_absolute_difference_as_percent_of_the_mean_size": 2.8, "mean_absolute_difference_in_changes_between_members_as_percent_of_their_mean_size": 11.6}, "RPBE against r²SCAN+rVV10": {"on_each_member's_sign": {"agree": 15, "disagree": 0}, "on_each_pair's_order": {"agree": 95, "disagree": 10}, "mean_difference": -2.18, "mean_absolute_difference_as_percent_of_the_mean_size": 35.6, "mean_absolute_difference_in_changes_between_members_as_percent_of_their_mean_size": 43.5}}}, {"quantity": "the energy of the whole removal from the bulk crystal, in eV", "methods_and_checks": ["A model of a step in thermal atomic layer etching. Materials and reagents are varied systematically, so this pair needn't be a known or workable etch. Each value is the energy of its equation's right side less the left, so a large positive one is a very unfavourable step. What isn't in square brackets is a gas. Each gas is the one written molecule, though some would condense or form dimers, as those of Al and Ga do strongly. Plane-wave PAW DFT, with no zero-point terms. Learned potentials proposed the structures, r²SCAN+rVV10 converged them, and any other method is a single point on those. RPBE has no dispersion term, so can put a state that dispersion binds, as it does a large adsorbed molecule, far too high. This sort missed our check against the temperatures at which chlorosilanes and TiCl₄ begin to etch fluoride powders, which tests only an order. Over 17 cases, the energy of an atom's whole removal from one flat face in r²SCAN+rVV10 put 28 of 38 like pairs (74%) in the measured order, where the mark was 75% and chance gives 50%. Those cases rest on seven slabs, and no other ligand or sort of surface was tested. With two or more ligands on the atom, one search alone can miss a far lower form. "], "members": [{"member": "GaF₃(01-12) at its fivefold site", "note": "[Ga's share of the crystal] + 3 CH₃SH → Ga(SCH₃)₃ + 3 HF. It doesn't depend on the face.", "r²SCAN+rVV10": 2.45, "HSE06-D3(BJ)": 1.83, "rev-vdW-DF2": 1.7, "RPBE": 0.84, "ωB97M-V": 2.32}, {"member": "HfF₄(100)", "note": "[Hf's share of the crystal] + 3 CH₃SH → HfF(SCH₃)₃ + 3 HF. It doesn't depend on the face.", "r²SCAN+rVV10": 5.44, "HSE06-D3(BJ)": 4.85, "rev-vdW-DF2": 4.68, "RPBE": 3.45, "ωB97M-V": 5.56}, {"member": "InF₃(01-12)", "note": "[In's share of the crystal] + 3 CH₃SH → In(SCH₃)₃ + 3 HF. It doesn't depend on the face.", "r²SCAN+rVV10": 2.66, "HSE06-D3(BJ)": 2.0, "rev-vdW-DF2": 1.9, "RPBE": 1.17, "ωB97M-V": 2.49}, {"member": "LaF₃(0001)", "note": "[La's share of the crystal] + 3 CH₃SH → La(SCH₃)₃ + 3 HF. It doesn't depend on the face.", "r²SCAN+rVV10": 7.25, "HSE06-D3(BJ)": 6.83, "rev-vdW-DF2": 6.74, "RPBE": 5.38, "ωB97M-V": 7.53}, {"member": "ScF₃(100) at its fivefold site", "note": "[Sc's share of the crystal] + 3 CH₃SH → Sc(SCH₃)₃ + 3 HF. It doesn't depend on the face. Its own record lists a doubt.", "r²SCAN+rVV10": 6.56, "HSE06-D3(BJ)": 6.29, "rev-vdW-DF2": 6.11, "RPBE": 5.53, "ωB97M-V": 6.73}, {"member": "SnF₄(001)", "note": "[Sn's share of the crystal] + 3 CH₃SH → SnF(SCH₃)₃ + 3 HF. It doesn't depend on the face.", "r²SCAN+rVV10": 1.56, "HSE06-D3(BJ)": 0.82, "rev-vdW-DF2": 0.77, "RPBE": -0.14, "ωB97M-V": 1.34}, {"member": "α-AlF₃(01-12) at its fivefold site", "note": "[Al's share of the crystal] + 3 CH₃SH → Al(SCH₃)₃ + 3 HF. It doesn't depend on the face.", "r²SCAN+rVV10": 5.7, "HSE06-D3(BJ)": 5.09, "rev-vdW-DF2": 5.04, "RPBE": 4.04, "ωB97M-V": 5.55}, {"member": "α-AlF₃(01-12) at its sixfold site", "note": "[Al's share of the crystal] + 3 CH₃SH → Al(SCH₃)₃ + 3 HF. It doesn't depend on the face.", "r²SCAN+rVV10": 5.7, "HSE06-D3(BJ)": 5.09, "rev-vdW-DF2": 5.04, "RPBE": 4.04, "ωB97M-V": 5.55}, {"member": "α-AlF₃(01-12) with one added AlF₃ unit", "note": "[Al's share of the crystal] + 3 CH₃SH → Al(SCH₃)₃ + 3 HF. It doesn't depend on the face.", "r²SCAN+rVV10": 5.7, "HSE06-D3(BJ)": 5.09, "rev-vdW-DF2": 5.04, "RPBE": 4.04, "ωB97M-V": 5.55}], "agreement": {"margin": 0.03, "all methods but RPBE": {"on_each_member's_sign": {"agree": 9, "disagree": 0}, "on_each_pair's_order": {"agree": 30, "disagree": 0, "too_close_to_tell": 6}}, "all methods": {"on_each_member's_sign": {"agree": 8, "disagree": 1}, "on_each_pair's_order": {"agree": 29, "disagree": 1, "too_close_to_tell": 6}}, "HSE06-D3(BJ) against r²SCAN+rVV10": {"on_each_member's_sign": {"agree": 9, "disagree": 0}, "on_each_pair's_order": {"agree": 33, "disagree": 0, "too_close_to_tell": 3}, "mean_difference": -0.57, "mean_absolute_difference_as_percent_of_the_mean_size": 11.9, "mean_absolute_difference_in_changes_between_members_as_percent_of_their_mean_size": 6.4}, "rev-vdW-DF2 against r²SCAN+rVV10": {"on_each_member's_sign": {"agree": 9, "disagree": 0}, "on_each_pair's_order": {"agree": 33, "disagree": 0, "too_close_to_tell": 3}, "mean_difference": -0.667, "mean_absolute_difference_as_percent_of_the_mean_size": 13.9, "mean_absolute_difference_in_changes_between_members_as_percent_of_their_mean_size": 5.8}, "ωB97M-V against r²SCAN+rVV10": {"on_each_member's_sign": {"agree": 9, "disagree": 0}, "on_each_pair's_order": {"agree": 30, "disagree": 0, "too_close_to_tell": 6}, "mean_difference": -0.0444, "mean_absolute_difference_as_percent_of_the_mean_size": 3.6, "mean_absolute_difference_in_changes_between_members_as_percent_of_their_mean_size": 8.6}, "RPBE against r²SCAN+rVV10": {"on_each_member's_sign": {"agree": 8, "disagree": 1}, "on_each_pair's_order": {"agree": 32, "disagree": 1, "too_close_to_tell": 3}, "mean_absolute_difference_as_percent_of_the_mean_size": 34.1, "mean_absolute_difference_in_changes_between_members_as_percent_of_their_mean_size": 12.5}}}]}